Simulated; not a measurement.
{"formula": "Ba6AsP3", "space_group": "R3", "property": "spin–orbit splittings at the band edges", "method": {"name": "r²SCAN with spin–orbit coupling", "program": "dft", "known_error": "In our tests on 11 semiconductors with no atom heavier than tellurium, r²SCAN's split-off energies were typically 5% under the measured ones (in Carrier and Wei, arXiv:cond-mat/0403409), while its gaps are usually too narrow, and its spin splittings have had only one test against measurement (Sakano et al., arXiv:1205.3005)."}, "notes": ["The bands, and so the gap, were made self-consistent with spin–orbit coupling, with no atom moved.", "Coordinates of k are in the reciprocal axes of the conventional cell."], "caution": "The crystal's structure or ground state is in some doubt; see the notes after the results.", "values": {"r²SCAN_gap_without_the_coupling_eV": 1.15, "r²SCAN_gap_with_the_coupling_eV": 1.14, "valence_top_at": "zone-boundary point k = (0, 0.5, 1)", "conduction_bottom_at": "Γ", "valence_spin_splitting_meV": 0, "valence_spin_splitting_coefficient_α_eV_Å": 0.07, "conduction_spin_splitting_meV": 0, "conduction_spin_splitting_coefficient_α_eV_Å": "under 0.05"}, "structure": {"cell": {"a": 8.194, "c": 21.343}, "sites": [["Ba", "9b", 0.0035, 0.7058, 0], ["Ba", "9b", 0.0102, 0.2955, 0.5011], ["As", "3a", 0, 0, 0.1093], ["P", "3a", 0, 0, 0.396], ["P", "3a", 0, 0, 0.6068], ["P", "3a", 0, 0, 0.8975]], "relaxed_in": "r²SCAN+rVV10", "starting_structure": "a calculated one from the Alexandria database"}, "ground_state": {"method": "r²SCAN+rVV10", "program": "dft", "energy_above_hull_meV_per_atom": 70, "magnetic_order": "none"}, "notes_on_the_results": {"notes": ["Without the coupling, neither edge is a threefold level that lies clear of the other bands, so no split-off energy is given.", "Spins at the valence edge: the band's two branches lie within 1 meV of each other. Near the zone-boundary point k = (0, 0.5, 1) they part by 2αk, with a linear coefficient α of 0.07 eV Å roughly along [3 0 −1] and next to nothing across it. The spins keep mostly to one axis, roughly along [2 1 1]. Their component along it makes up 93% of their squared length, with each direction of k weighted by its splitting squared. The points that are equivalent to it, or nearly, have other axes, and over them all the share is 69%. Rashba's pattern makes up 43% of the spins' squared length, with the same weights.", "Spins at the conduction edge: the band's two branches lie within 1 meV of each other. Near Γ they have no splitting that is linear in k, or one with a coefficient under 0.05 eV Å. The fit gives about 0.014, which is too small to be resolved here.", "The remaining notes are on the crystal's structure and ground state.", "At its size, the gap in r²SCAN+rVV10 is typically 20 to 40% too narrow, by our tests, and can be under half the real one."]}, "run_times": {"this_property": ["r²SCAN single point, 2 runs (10 atoms): 10 s (3×3×3 k-mesh) and 20 s (98 k-points) on 4 vCPUs (AMD EPYC).", "r²SCAN single point with band energies, 3 runs (10 atoms, 3×3×3 k-mesh): from 16 s (bands at 15 k-points) to 27 s (bands at 40 k-points) on 4 vCPUs (AMD EPYC), summing to 68 s.", "r²SCAN+SOC single point with band energies (10 atoms, 3×3×3 k-mesh, with a search for the band edges over many further k-points): 42 s on 16 vCPUs (AMD EPYC).", "Together these used 18 vCPU-minutes."]}}